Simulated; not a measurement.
{"material": "amorphous SiO₂/largely crystalline HfO₂ with an oxide layer of 75% Ac and 25% Pb", "family": "dipole layers between amorphous silica and largely crystalline hafnia", "design": {"dopant": "Pb", "codopant": "Ac", "share": 75}, "added_cations_1e14_per_cm2": {"Ac": 5.44, "Pb": 1.81}, "method": "Learned potentials made this structure. NEP89 quenched the two films, and PET-MAD relaxed them, and then, with every mass set to 25 u, melted the middle of the stack at 5000 K, held it at 3200 K for 4.5 ps, cooled it to 1400 K in 9 ps and then to 100 K, and relaxed it. r²SCAN at 500 eV (PAW, Γ point, dipole correction) then relaxed it for up to 12 steps, towards 0.12 eV/Å. Atoms tagged 0 stayed where the potentials put them, and those tagged 2 moved as one body. The undoped stacks' and crystalline oxides' values were calculated beforehand in the DFT code, with the same PAW files. A threshold shift is the vacuum step of a blank, which is the same stack with a layer of HfO₂, less this stack's.", "check_against_measurements": "This method missed its check: for six elements, differences between mean shifts were 0.32 V off, where 0.25 was allowed and predicting no change gives 0.44. That supports a large change's direction, and not its size. The other quantities are unchecked. No measured shift was compared for Ac. No measured shift was compared for Pb.", "limits": "There is no silicon channel, gate metal or fixed charge, and the layer was put at the interface by hand. The potentials have no explicit long-range electrostatics. PET-MAD's energies favour large dipoles more than r²SCAN's do, so it probably exaggerates differences between layers. The slab's free faces can set its gap. The melt's height is fixed by an assumed volume for each oxide, which the added thickness mostly repeats.", "note": "This is one small glass. Its step scatters from glass to glass by 0.6 to 1.2 V, depending on the layer, so only the mean of many is a prediction. A state's shares are as the DFT code divides it among the atoms, and another division would give other shares.", "zero_of_the_shifts": "The blank only adds HfO₂ to HfO₂, which should shift nothing, yet its vacuum step lies 0.26 ± 0.05 V from that of the stack with no layer, for an unknown cause. So the zero of these shifts is unsure by about that much, and those from the blank were mostly more negative than the measured ones.", "threshold_shift_of_all_cells_V": {"mean": -0.815, "standard_error": 0.072, "cells": 127, "mean_from_the_stack_with_no_layer": -0.549}, "r2SCAN": {"vacuum_step_hafnia_less_silica_eV": -1.363, "slab_gap_eV": 3.93, "highest_filled_state_shares": {"Si": 0.01, "O": 0.87, "Hf": 0.01, "Ac": 0.09, "Pb": 0.02}, "lowest_empty_state_shares": {"Si": 0.01, "O": 0.4, "Hf": 0.09, "Ac": 0.1, "Pb": 0.41}, "threshold_shift_V": -0.432, "largest_force_left_eV_per_angstrom": 0.09, "dopants": {"Ac": {"effective_coordination_number": 5.32, "oxygen_bond_angstrom": 2.508, "share_of_its_oxygens_on_Si": 0.26, "share_of_its_oxygens_on_Hf": 0.7}, "Pb": {"effective_coordination_number": 3.26, "oxygen_bond_angstrom": 2.28, "share_of_its_oxygens_on_Si": 0.29, "share_of_its_oxygens_on_Hf": 0.57}}, "Si_O_Si_bridges": 45, "oxygens_on_one_Si": 6, "O_O_bonds": 0}, "structure_from_the_learned_potentials": {"cell_angstrom": [10.5, 10.5, 30.0], "elements": "Si O O Si O O Si O O O O O O O O O O O Si Si O Si O O O O Si Si O O Si O O Si Si O Si O Si Si O O O O Si Si O O O O O O O Si Si O O O Si Si Si O O Si O O O Si O O O Si O O O O Hf O O O O Hf O O O O Hf O O O O O O Hf O Hf O O Hf O O O O Hf Hf Hf Hf Hf O Hf Hf Hf Hf O Hf Hf Hf O Hf O O O O Hf O Hf O O O O O O O O O O Hf O O Hf O Hf O O O Ac Ac O O O O Ac O O Ac O Pb O Pb Ac Ac O O", "tags": "0010011010001101100100001001101110110010011110000110110111001001011101011112112111121122221212222122122211212111212211221112211122121222112221121111111111111111111", "positions_angstrom": [[9.808, 4.388, 6.109], [6.827, 3.411, 7.903], [6.713, 9.946, 10.784], [0.954, 9.727, 6.556], [6.502, 7.398, 5.56], [4.994, 6.722, 9.93], [3.015, 4.517, 9.293], [2.878, 5.903, 8.465], [8.327, 7.908, 9.863], [0.759, 0.532, 5.571], [5.803, 4.938, 6.112], [9.678, 7.114, 7.564], [5.519, 5.628, 12.455], [4.445, 0.868, 11.55], [9.866, 4.404, 7.724], [3.072, 8.347, 9.386], [10.106, 2.69, 10.155], [4.779, 7.23, 7.398], [6.358, 0.833, 6.544], [8.233, 9.428, 10.502], [8.28, 4.0, 5.715], [10.03, 7.358, 6.001], [0.396, 3.266, 5.616], [7.738, 0.859, 7.443], [6.136, 4.389, 10.3], [0.888, 8.255, 5.875], [6.811, 3.658, 6.306], [10.344, 8.125, 12.14], [2.244, 10.064, 11.243], [4.859, 0.7, 7.26], [10.428, 4.025, 9.201], [0.772, 8.084, 10.798], [6.914, 4.047, 14.309], [3.263, 0.778, 7.695], [5.822, 3.294, 9.155], [3.52, 4.826, 10.853], [3.914, 7.117, 8.741], [10.159, 9.804, 7.578], [6.05, 0.933, 11.145], [6.037, 6.415, 6.756], [4.265, 3.652, 8.722], [0.188, 3.992, 12.289], [6.042, 1.826, 9.781], [1.554, 3.892, 9.187], [5.068, 5.44, 10.91], [0.844, 1.93, 6.421], [7.196, 6.24, 7.914], [6.655, 10.052, 5.563], [10.175, 5.834, 5.434], [1.984, 2.108, 11.413], [10.082, 6.551, 12.484], [2.39, 1.992, 6.984], [9.053, 9.124, 11.911], [2.993, 0.944, 10.849], [7.415, 8.677, 5.958], [0.654, 8.606, 13.46], [9.861, 5.242, 10.144], [3.161, 1.026, 9.269], [9.21, 0.554, 8.09], [8.287, 7.394, 8.332], [0.378, 2.493, 11.601], [6.299, 2.237, 5.7], [8.869, 8.301, 5.313], [2.363, 8.466, 10.857], [10.222, 1.77, 7.621], [8.12, 4.92, 12.17], [6.855, 1.506, 12.376], [6.938, 5.246, 13.259], [7.6, 8.695, 7.6], [8.971, 0.108, 9.647], [2.43, 9.941, 7.224], [9.65, 5.167, 11.76], [7.682, 9.451, 15.678], [9.611, 7.828, 20.02], [6.314, 7.8, 20.208], [6.28, 9.043, 24.676], [6.144, 4.186, 19.424], [1.071, 5.849, 19.094], [2.781, 9.046, 24.677], [10.425, 0.326, 15.409], [2.273, 7.28, 16.173], [0.901, 7.12, 20.665], [0.721, 0.748, 18.365], [4.526, 6.64, 22.673], [2.922, 4.841, 17.448], [8.245, 10.487, 18.729], [4.524, 2.643, 24.249], [9.778, 6.604, 24.634], [1.028, 9.365, 22.864], [2.778, 3.791, 24.687], [6.429, 5.299, 21.085], [6.276, 1.35, 24.62], [1.344, 3.18, 19.792], [2.778, 10.48, 23.144], [1.02, 1.395, 22.664], [6.28, 10.481, 23.147], [4.524, 1.39, 22.664], [5.922, 4.561, 17.441], [9.779, 10.485, 23.15], [9.78, 9.048, 24.682], [8.092, 5.138, 19.132], [4.529, 9.363, 22.858], [8.028, 1.394, 22.668], [4.53, 7.897, 24.254], [0.874, 1.199, 20.284], [8.074, 0.986, 20.446], [1.026, 2.643, 24.254], [2.815, 4.476, 19.432], [6.273, 3.791, 24.677], [0.993, 5.908, 16.879], [7.984, 6.707, 20.575], [9.988, 4.242, 19.538], [8.031, 7.897, 24.255], [4.875, 9.258, 15.877], [6.276, 5.231, 23.153], [2.777, 5.232, 23.16], [4.306, 7.194, 20.55], [4.256, 3.148, 19.855], [1.029, 7.899, 24.259], [9.776, 1.352, 24.625], [4.588, 5.636, 19.314], [2.572, 8.172, 20.508], [4.452, 0.321, 18.689], [9.778, 5.234, 23.16], [8.031, 6.643, 22.672], [6.309, 8.013, 15.222], [9.859, 0.073, 21.036], [2.725, 0.569, 20.91], [8.029, 4.117, 22.867], [8.032, 9.366, 22.862], [2.756, 5.645, 21.066], [2.778, 6.604, 24.63], [9.455, 2.465, 20.148], [2.774, 1.349, 24.615], [1.027, 4.118, 22.872], [6.281, 6.601, 24.625], [4.577, 6.124, 17.153], [6.665, 2.32, 19.774], [4.524, 4.114, 22.862], [8.026, 2.645, 24.254], [9.776, 3.794, 24.686], [4.596, 1.228, 20.406], [6.245, 0.087, 20.99], [1.024, 6.646, 22.676], [9.836, 6.958, 16.723], [0.694, 2.429, 16.354], [6.212, 9.39, 18.226], [4.696, 6.478, 15.185], [10.252, 4.226, 17.572], [4.181, 7.825, 18.317], [9.832, 5.507, 21.097], [8.233, 1.202, 14.195], [3.089, 7.669, 12.029], [9.021, 2.735, 15.73], [2.635, 6.341, 13.894], [10.302, 1.401, 12.656], [3.02, 9.342, 17.103], [1.16, 4.812, 15.246], [1.462, 0.094, 13.742], [9.754, 9.35, 17.177], [8.08, 4.961, 16.247], [7.321, 6.606, 14.108], [6.551, 7.163, 16.963]]}, "structure_after_r2SCAN": {"cell_angstrom": [10.5, 10.5, 30.0], "elements": "Si O O Si O O Si O O O O O O O O O O O Si Si O Si O O O O Si Si O O Si O O Si Si O Si O Si Si O O O O Si Si O O O O O O O Si Si O O O Si Si Si O O Si O O O Si O O O Si O O O O Hf O O O O Hf O O O O Hf O O O O O O Hf O Hf O O Hf O O O O Hf Hf Hf Hf Hf O Hf Hf Hf Hf O Hf Hf Hf O Hf O O O O Hf O Hf O O O O O O O O O O Hf O O Hf O Hf O O O Ac Ac O O O O Ac O O Ac O Pb O Pb Ac Ac O O", "tags": "0010011010001101100100001001101110110010011110000110110111001001011101011112112111121122221212222122122211212111212211221112211122121222112221121111111111111111111", "positions_angstrom": [[9.808, 4.388, 6.109], [6.827, 3.411, 7.903], [6.696, 9.963, 10.8], [0.954, 9.727, 6.556], [6.502, 7.398, 5.56], [5.002, 6.731, 9.91], [3.023, 4.523, 9.301], [2.878, 5.903, 8.465], [8.302, 7.925, 9.856], [0.759, 0.532, 5.571], [5.803, 4.938, 6.112], [9.678, 7.114, 7.564], [5.54, 5.752, 12.426], [4.452, 0.959, 11.549], [9.866, 4.404, 7.724], [3.077, 8.381, 9.309], [10.085, 2.744, 10.134], [4.779, 7.23, 7.398], [6.358, 0.833, 6.544], [8.216, 9.442, 10.512], [8.28, 4.0, 5.715], [10.03, 7.358, 6.001], [0.396, 3.266, 5.616], [7.738, 0.859, 7.443], [6.129, 4.392, 10.313], [0.888, 8.255, 5.875], [6.811, 3.658, 6.306], [10.395, 8.228, 12.102], [2.284, 10.115, 11.208], [4.859, 0.7, 7.26], [10.443, 4.07, 9.199], [0.744, 8.232, 10.704], [6.985, 4.271, 14.263], [3.263, 0.778, 7.695], [5.822, 3.302, 9.161], [3.531, 4.836, 10.851], [3.914, 7.117, 8.741], [10.159, 9.804, 7.578], [6.059, 0.971, 11.144], [6.037, 6.415, 6.756], [4.265, 3.652, 8.722], [0.167, 4.056, 12.262], [6.06, 1.829, 9.757], [1.562, 3.898, 9.173], [5.071, 5.467, 10.912], [0.844, 1.93, 6.421], [7.196, 6.24, 7.914], [6.655, 10.052, 5.563], [10.175, 5.834, 5.434], [1.976, 2.168, 11.389], [10.26, 6.631, 12.442], [2.39, 1.992, 6.984], [9.044, 9.14, 11.906], [3.001, 1.005, 10.844], [7.415, 8.677, 5.958], [0.735, 8.726, 13.394], [9.908, 5.319, 10.113], [3.176, 1.059, 9.259], [9.21, 0.554, 8.09], [8.287, 7.394, 8.332], [0.364, 2.556, 11.578], [6.299, 2.237, 5.7], [8.869, 8.301, 5.313], [2.351, 8.538, 10.77], [10.222, 1.77, 7.621], [8.146, 5.208, 12.116], [6.872, 1.569, 12.349], [6.971, 5.488, 13.237], [7.6, 8.695, 7.6], [8.953, 0.113, 9.64], [2.43, 9.941, 7.224], [9.699, 5.286, 11.732], [7.591, 9.784, 15.696], [9.53, 8.282, 19.941], [6.232, 8.271, 20.162], [6.186, 9.576, 24.66], [6.04, 4.643, 19.411], [0.995, 6.288, 19.075], [2.688, 9.579, 24.662], [10.444, 0.596, 15.426], [2.287, 7.585, 16.224], [0.82, 7.582, 20.627], [0.666, 1.108, 18.421], [4.433, 7.174, 22.658], [2.842, 5.186, 17.464], [8.138, 10.944, 18.719], [4.431, 3.176, 24.234], [9.684, 7.137, 24.619], [0.935, 9.898, 22.849], [2.685, 4.324, 24.672], [6.335, 5.793, 21.072], [6.182, 1.883, 24.605], [1.253, 3.625, 19.796], [2.685, 11.013, 23.129], [0.927, 1.928, 22.649], [6.187, 11.014, 23.132], [4.431, 1.923, 22.648], [5.794, 4.947, 17.435], [9.686, 11.018, 23.135], [9.686, 9.581, 24.667], [7.999, 5.578, 19.126], [4.436, 9.896, 22.843], [7.935, 1.927, 22.653], [4.436, 8.43, 24.239], [0.79, 1.663, 20.293], [7.976, 1.444, 20.405], [0.932, 3.176, 24.239], [2.728, 4.92, 19.445], [6.18, 4.324, 24.662], [0.928, 6.261, 16.877], [7.886, 7.173, 20.536], [9.895, 4.694, 19.538], [7.938, 8.43, 24.24], [4.811, 9.594, 15.809], [6.183, 5.764, 23.138], [2.684, 5.765, 23.144], [4.22, 7.675, 20.482], [4.171, 3.614, 19.885], [0.936, 8.432, 24.244], [9.683, 1.885, 24.61], [4.491, 6.09, 19.292], [2.468, 8.649, 20.446], [4.34, 0.792, 18.66], [9.685, 5.767, 23.145], [7.938, 7.176, 22.657], [6.246, 8.315, 15.177], [9.759, 0.555, 21.046], [2.645, 1.047, 20.934], [7.936, 4.65, 22.852], [7.939, 9.899, 22.847], [2.658, 6.145, 21.055], [2.685, 7.137, 24.615], [9.358, 2.924, 20.133], [2.681, 1.882, 24.6], [0.934, 4.651, 22.857], [6.188, 7.134, 24.61], [4.467, 6.542, 17.119], [6.563, 2.783, 19.76], [4.43, 4.647, 22.847], [7.933, 3.178, 24.239], [9.682, 4.327, 24.671], [4.516, 1.685, 20.366], [6.151, 0.573, 20.99], [0.931, 7.178, 22.661], [9.773, 7.302, 16.709], [0.674, 2.766, 16.432], [6.111, 9.845, 18.12], [4.656, 6.819, 15.143], [10.178, 4.625, 17.594], [4.087, 8.26, 18.305], [9.741, 5.994, 21.085], [8.199, 1.504, 14.264], [3.077, 7.679, 11.886], [8.995, 3.035, 15.839], [2.556, 6.565, 13.864], [10.276, 1.479, 12.623], [2.942, 9.715, 17.002], [1.078, 5.136, 15.268], [1.413, 0.272, 13.768], [9.686, 9.693, 17.254], [8.02, 5.29, 16.274], [7.281, 6.871, 14.082], [6.434, 7.524, 16.948]]}, "run_times": ["melt and quench of 2 cells with the learned potential PET-MAD, 64 runs (163 atoms): 2,033 to 6,212 s each on 4 vCPUs (AMD EPYC, Intel Xeon).", "r²SCAN relaxation, 128 runs (163 atoms): 341 to 1,994 s each on 16 vCPUs (AMD EPYC, Intel Xeon).", "HSE06 single point, 4 runs (163 atoms): 802 to 1,280 s each on 16 vCPUs (AMD EPYC, Intel Xeon)."]}